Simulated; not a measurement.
{"formula": "KAgPuS3", "space_group": "P2_1/m", "property": "magnetic ground state among collinear orders", "method": {"name": "r²SCAN+rVV10", "program": "dft", "known_error": "On compounds of Ce, Yb and the actinides in our tests, it told rightly whether a magnet has a net moment or is an antiferromagnet in 29 of 41, and gave moments to 30 of 43 that have no magnetic order."}, "notes": ["The moments are spins alone, and a site's is that within a sphere whose radius is about 0.4 of its atom's shortest bond.", "A label such as S1 counts that element's sites, in the structure's order.", "The values with spin–orbit coupling rest on a further run, with no atom moved and the spins started along c. All the others leave it out. A small change in an actinide's spin doesn't show that the coupling matters little.", "A partly filled 5f shell has several states in r²SCAN, and a calculation can end in one that is up to 0.1 eV per atom above the lowest, with another gap and another ranking of the magnetic orders.", "The moments on plutonium are the spins alone, without the orbital moment, which opposes the spin and is usually as large or larger. The real moments on plutonium, and their order, may be quite different, or they may vanish. With five 5f electrons plutonium's real moment is about 1 μB at most, and with six it is zero, so a larger spin here doesn't mean a larger real moment.", "r²SCAN puts the filled 5f levels of plutonium too high and the empty ones too low, so the real gap may be much wider than r²SCAN's."], "caution": "Some of these results are doubtful; see the notes after them.", "values": {"magnetic_order": "antiferromagnetic", "kind_of_order_is_decided_in_this_method": false, "net_moment_μB_per_formula_unit": 0.0, "site_moments_μB": {"Ag": 0.0, "Pu": [4.07, -4.07, 4.02, -4.02], "S1": [0.08, -0.08, 0.0], "S2": [0.11, -0.11, 0.04, -0.04], "S3": [0.09, -0.09]}, "with_spin_orbit": {"sizes_of_spin_moments_μB": {"Pu": 3.82}}, "without_it_on_the_same_k_points": {"sizes_of_spin_moments_μB": {"Pu": 4.05}}, "list_of_orders": [{"order": "spins opposed in none of the Pu–Pu pairs at 4.10 Å, all at 7.03 Å and none at 7.43 Å", "energy_meV_per_magnetic_atom": -0.2}, {"order": "parallel spins", "energy_meV_per_magnetic_atom": 0}, {"order": "the ground state's order (spins opposed in 3/8 of the Pu–Pu pairs at 4.10 Å, 1/4 at 7.03 Å and 1/4 at 7.43 Å)", "energy_meV_per_magnetic_atom": 0.6}, {"order": "spins opposed in none of the Pu–Pu pairs at 4.10 Å, all at 7.03 Å and all at 7.43 Å", "energy_meV_per_magnetic_atom": 1.2}]}, "structure": {"cell": {"a": 8.387, "b": 4.101, "c": 9.173, "beta": 105.54}, "sites": [["K", "2e", 0.2118, 0.25, 0.2543], ["Ag", "2e", 0.0784, 0.25, 0.597], ["Pu", "2e", 0.6792, 0.25, 0.1551], ["S", "2e", 0.1213, 0.25, 0.8774], ["S", "2e", 0.54, 0.25, 0.8494], ["S", "2e", 0.7576, 0.25, 0.4547]], "relaxed_in": "r²SCAN+rVV10", "starting_structure": "a calculated one from the Alexandria database"}, "ground_state": {"method": "r²SCAN+rVV10", "program": "dft", "energy_above_hull_meV_per_atom": 38}, "notes_on_the_results": {"notes": ["The lowest orders lie so close that the rougher and the final runs rank them differently, so the kind of order isn't decided.", "By their coarse meshes of k-points, the list's energies can be several meV off.", "The crystal lies 38 meV per atom above another structure of this formula, one built by analogy with a form of KAgNpS₃, in space group Cmcm.", "Spins are opposed in 3/8 of the Pu–Pu pairs at 4.10 Å. The spins form (110) layers 3.7 Å apart, two up and two down.", "This is the lowest state found from ten collinear starts. The list's distances and energies, per Pu, are from rougher runs with fewer k-points, on the structure relaxed from parallel spins. With the two compared states relaxed and with the full k-points, this state lies 1.6 meV per Pu below parallel spins. The order that is lowest in the list ends 1.4 meV per Pu above this one. The list leaves out further states, from +1.7 up.", "In its magnetic order, a distortion shifts atoms by up to 0.02 Å, which is averaged out in the structure that is given.", "The ground state's band edges weren't searched for again with spin–orbit coupling, so its gap with that may be too wide."]}}